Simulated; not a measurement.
{"formula": "Li3CeTh2Te6", "space_group": "C2/m", "property": "relaxed structure and formation energy", "method": {"name": "r²SCAN+rVV10", "program": "our DFT code", "known_error": "On compounds with a large volume per atom in our tests, it missed measured formation enthalpies by 0.06 eV per atom and volumes by 1.7% on average. Its competing phases and elements may have used any of our builds. Put on one zero, their energies agreed within 0.13 meV per atom in nine of ten, but about one magnetic run in fifty ended in another state."}, "notes": ["A learned potential took the relaxation's first steps, and DFT finished it. No distortion of lower symmetry was looked for, except any that an order of spins or orbitals brings, so the crystal may be unstable against one.", "The values with spin–orbit coupling rest on a further run, with no atom moved and the spins started along c. All the others leave it out. In our tests on ThN and ThTe, the coupling raised the formation energy by 0.01 eV per atom in our DFT code, but by 0.06 and 0.03 in VASP.", "The hull is built from a list of measured and predicted phases of these elements, in the same method. Most of those were relaxed by a learned potential and then loosely by DFT, which in a few left the potential's cell as it was.", "In our tests the cohesive energies of Th to Cm missed by up to 1 eV per atom.", "The states at the Fermi level are averaged over about 0.1 eV.", "A label such as Li1 counts that element's sites, in the structure's order.", "The formation energy is relative to bcc Li, fcc Ce, fcc Th and trigonal Te.", "Our list of phases has no other structure of this formula, so none was compared.", "r²SCAN leaves the 4f electron of trivalent Ce at the Fermi level, which can make an insulator a metal. A partly filled 4f shell has several states in r²SCAN, and a calculation can end in one that is up to 0.1 eV per atom above the lowest.", "Thorium has no stable isotope, so this crystal is radioactive.", "r²SCAN+rVV10 can give a metal moments that are too large, or that the real one lacks, and can choose the wrong order.", "The moment on Ce is the spin alone, without the orbital moment, which opposes the spin and is usually larger."], "caution": "Some of these results are doubtful; see the notes after them.", "structure": {"cell": {"a": 7.543, "b": 13.119, "c": 7.612, "beta": 109.41}, "sites": [["Li", "2a", 0, 0, 0], ["Li", "4g", 0, 0.3336, 0], ["Ce", "2d", 0, 0.5, 0.5], ["Th", "4h", 0, 0.166, 0.5], ["Te", "4i", 0.2524, 0, 0.77], ["Te", "8j", 0.2421, 0.1692, 0.2321]], "relaxed_in": "r²SCAN+rVV10", "before_relaxation": {"source": "a calculated one from the Alexandria database", "space_group": "C2/m", "cell": {"a": 7.558, "b": 13.088, "c": 7.66, "beta": 109.19}, "sites": [["Li", "2a", 0, 0, 0], ["Li", "4g", 0, 0.333, 0], ["Ce", "2d", 0, 0.5, 0.5], ["Th", "4h", 0, 0.1663, 0.5], ["Te", "4i", 0.2538, 0, 0.7689], ["Te", "8j", 0.2428, 0.1681, 0.2321]]}}, "values": {"formation_energy_eV_per_atom": -1.335, "energy_above_hull_meV_per_atom": 63, "cohesive_energy_eV_per_atom": 4.41, "band_gap_eV": 0.0, "states_at_fermi_level_per_eV_per_atom": 0.67, "unenhanced_sommerfeld_coefficient_mJ_per_K2_per_mol_of_atoms": 1.58, "density_g_per_cm3": 6.5, "volume_Å3_per_atom": 29.6, "magnetic_order": "antiferromagnetic", "kind_of_order_is_decided_in_this_method": false, "net_moment_μB_per_formula_unit": 0.0, "formation_energy_with_spin_orbit_eV_per_atom": -1.337, "band_gap_with_spin_orbit_eV": 0.0, "states_at_fermi_level_with_spin_orbit_per_eV_per_atom": 0.72, "dimensions_of_bonding": 3, "is_polar": false, "nearest_neighbours_Å": {"Li–Te": 2.98, "Th–Te": 3.16, "Ce–Te": 3.2}, "neighbours": {"Li1": "6 Te (2 at 2.98 and 4 at 3.04 Å) [LiTe₆ octahedron, angles 86 to 94°]", "Li2": "6 Te (2 at 2.99, 2 at 3.02 and 2 at 3.03 Å) [LiTe₆ octahedron, angles 87 to 94°]", "Ce": "6 Te at 3.20 Å [CeTe₆ octahedron]", "Th": "6 Te at 3.16 Å [ThTe₆ octahedron, angles 86 to 94°]", "Te1": "3 Li (1 at 2.98 and 2 at 3.02 Å), 2 Th at 3.16 Å and 1 Ce at 3.20 Å", "Te2": "3 Li (1 at 2.99, 1 at 3.03 and 1 at 3.04 Å), 2 Th at 3.16 Å and 1 Ce at 3.20 Å"}, "lowest_mixture_of_other_formulas": [{"formula": "Li2Te", "space_group": "Fm-3m", "share_of_atoms": 0.375, "formation_energy_eV_per_atom": -1.178, "structure_is_from": "the Materials Project"}, {"formula": "Th7Te12", "space_group": "P-6", "share_of_atoms": 0.369, "formation_energy_eV_per_atom": -1.46, "structure_is_from": "the Materials Project"}, {"formula": "Ce3Te4", "space_group": "I-43d", "share_of_atoms": 0.194, "formation_energy_eV_per_atom": -1.746, "structure_is_from": "the Materials Project"}, {"formula": "ThTe", "space_group": "Pm-3m", "share_of_atoms": 0.061, "formation_energy_eV_per_atom": -1.277, "structure_is_from": "the Materials Project"}], "energy_above_that_mixture_meV_per_atom": 63}, "notes_on_the_results": {"notes": ["Through its 6 Te, each Li shares edges with 6 Li, 2 Ce and 4 Th, and corners with 2 Ce and 4 Th. Through its 6 Te, Ce shares edges with 6 Li and 6 Th, and corners with 6 Li. Through its 6 Te, Th shares edges with 6 Li, 3 Ce and 3 Th, and corners with 6 Li.", "The magnetic order is undecided, since the states that were compared may fill their orbitals differently."]}, "run_times": {"relaxation_and_ground_state": ["The learned potential PET-MAD, first guess at the structure, which DFT may not use (12 atoms): 10 s on 4 vCPUs (AMD EPYC).", "Our DFT code, r²SCAN+rVV10 single point (12 atoms, 3×3×3 k-mesh, spin-polarised): 5.6 min on 4 vCPUs (Intel Xeon).", "Our DFT code, r²SCAN+rVV10 single point, 9 runs (spin-polarised): from 1.9 min (24 atoms, 80 k-points, light settings) to 7.1 min (12 atoms, 135 k-points, light settings) on 16 vCPUs (Intel Xeon), summing to 39 min.", "Our DFT code, r²SCAN+rVV10 relaxation, 3 runs (spin-polarised): from 4.8 min (12 atoms, 5×5×5 k-mesh, 5 steps) to 9.3 min (12 atoms, 294 k-points, 4 steps) on 16 vCPUs (Intel Xeon), summing to 22 min.", "Our DFT code, r²SCAN+rVV10 single point, 3 runs (light settings): from 10 s (12 atoms, 135 k-points) to 6.9 min (24 atoms, 90 k-points, spin-polarised) on 16 vCPUs (Intel Xeon), summing to 11 min.", "Our DFT code, r²SCAN+rVV10 single point with band energies (24 atoms, 144 k-points, bands at 117 k-points, spin-polarised): 14 min on 16 vCPUs (Intel Xeon).", "Our DFT code, r²SCAN+rVV10 single point with density of states (24 atoms, 32 k-points, 256-point k-mesh for the density of states, spin-polarised): 3.1 min on 16 vCPUs (Intel Xeon).", "Our DFT code, r²SCAN+rVV10+SOC single point with density of states, with its SCF unconverged (24 atoms, 32 k-points, 256-point k-mesh for the density of states): 56 min on 16 vCPUs (Intel Xeon).", "Our DFT code, r²SCAN+rVV10+SOC single point with density of states (24 atoms, 32 k-points, 256-point k-mesh for the density of states): 47 min on 32 vCPUs (Intel Xeon).", "Together these used 64 vCPU-hours."]}}